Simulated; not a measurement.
{"formula": "C10H18AgN3O6", "space_group": "P-1", "property": "orbital make-up of the electronic states", "method": {"name": "r²SCAN+rVV10, with Löwdin's projections of the states", "program": "our DFT code", "known_error": "In our tests on 61 crystals, our DFT code and VASP agreed within 0.05 eV on a centre and 1 point on a share nine times in ten, but another choice of orbitals often changes a share by 10 to 60% of itself, and typically moves a centre by 0.1 eV, or by 0.3 for an early metal's d and 0.7 for a metal's p."}, "notes": ["Our DFT code projects the states on free atoms' orbitals, made orthogonal by Löwdin's method, and our own script averages over energy, so counts and shares are approximate.", "A shell's centre is the mean energy of the middle 80% of its filled states, over all its element's atoms, and its marks are the means around their 10% and 90% points. Its count includes its share of the bonds, so a formally empty shell has one too.", "What a shell has below the lowest energy that is counted, as in the 2s bands of N, O and F, is left out, so its count can be short.", "Energies are from the valence-band top, and states are counted down to −12 eV. A shell may have gaps between its marks, so its centre is a mean and needn't be a level. Weight in a distant band can pull a mark far out, and the centre too.", "The shares of the highest filled and the lowest empty state are means over any states that are degenerate with them. Those within 0.3 eV can differ, since a flatter band nearby can outweigh that state.", "The rest of the states lies in shells that aren't named, such as most elements' outer s, or in no orbital, as between the atoms. Most metals' empty p shells aren't projected on, so their neighbours' counts and shares take in part of that weight.", "The remaining notes are on the crystal's structure and ground state.", "r²SCAN+rVV10 puts Cu's and Ag's filled d levels too high, so such a compound's gap is typically 0.6 to 1.1 eV too narrow, and can close."], "caution": "The crystal's structure or ground state is in some doubt; see the notes after the results.", "values": {"filled_shells": {"Ag 4d": {"electrons_per_atom": 9.8, "centre_eV": -2.07, "lower_mark_eV": -3.5, "upper_mark_eV": -0.8}, "C 2p": {"electrons_per_atom": 2.7, "centre_eV": -5.36, "lower_mark_eV": -9.7, "upper_mark_eV": -2.1}, "O 2p": {"electrons_per_atom": 4.7, "centre_eV": -4.26, "lower_mark_eV": -9.0, "upper_mark_eV": -1.0}, "N 2p": {"electrons_per_atom": 3.3, "centre_eV": -6.19, "lower_mark_eV": -9.5, "upper_mark_eV": -1.8}, "H 1s": {"electrons_per_atom": 0.5, "centre_eV": -6.22, "lower_mark_eV": -9.8, "upper_mark_eV": -3.4}}, "shares_within_0.3_eV_of_the_valence_band_top_percent": {"Ag 4d": 33, "O 2p": 28, "N 2p": 17, "C 2p": 9, "H 1s": 1, "the rest": 12}, "shares_within_0.3_eV_of_the_conduction_band_bottom_percent": {"O 2p": 42, "N 2p": 28, "C 2p": 26, "Ag 4d": 1, "H 1s": 1, "the rest": 3}, "shares_of_the_highest_filled_state_percent": {"Ag 4d": 31, "O 2p": 26, "N 2p": 19, "C 2p": 10, "H 1s": 1, "the rest": 13}, "shares_of_the_lowest_empty_state_percent": {"O 2p": 42, "N 2p": 28, "C 2p": 24, "Ag 4d": 2, "H 1s": 1, "the rest": 3}}, "structure": {"cell": {"a": 7.418, "b": 8.347, "c": 11.6, "alpha": 69.39, "beta": 79.29, "gamma": 86.1}, "sites": [["Ag", "2i", 0.1775, 0.413, 0.2999], ["C", "2i", 0.0986, 0.2447, 0.9563], ["C", "2i", 0.0628, 0.1143, 0.8065], ["C", "2i", 0.119, 0.8301, 0.1869], ["C", "2i", 0.086, 0.7062, 0.0354], ["C", "2i", 0.2207, 0.294, 0.0295], ["C", "2i", 0.171, 0.1528, 0.878], ["C", "2i", 0.1971, 0.7418, 0.1068], ["C", "2i", 0.2079, 0.671, 0.7211], ["C", "2i", 0.4121, 0.7137, 0.6837], ["C", "2i", 0.5396, 0.185, 0.2405], ["O", "2i", 0.1558, 0.2668, 0.1427], ["O", "2i", 0.1517, 0.9017, 0.3572], ["O", "2i", 0.2144, 0.0769, 0.5196], ["O", "2i", 0.3718, 0.3595, 0.9691], ["O", "2i", 0.3927, 0.8246, 0.252], ["O", "2i", 0.3644, 0.3295, 0.577], ["N", "2i", 0.1254, 0.6064, 0.6394], ["N", "2i", 0.2272, 0.8555, 0.2684], ["N", "2i", 0.4718, 0.4426, 0.2967], ["H", "2i", 0.086, 0.077, 0.5563], ["H", "2i", 0.1159, 0.0415, 0.7469], ["H", "2i", 0.1306, 0.7839, 0.7275], ["H", "2i", 0.2219, 0.0339, 0.4514], ["H", "2i", 0.1432, 0.6378, -0.0268], ["H", "2i", 0.1518, 0.6905, 0.55], ["H", "2i", 0.1837, 0.5746, 0.8146], ["H", "2i", 0.187, 0.4944, 0.6357], ["H", "2i", 0.3133, 0.1129, 0.8736], ["H", "2i", 0.3946, 0.1515, 0.2657], ["H", "2i", 0.3414, 0.7079, 0.0972], ["H", "2i", 0.3132, 0.2528, 0.5446], ["H", "2i", 0.5237, 0.5296, 0.2108], ["H", "2i", 0.4832, 0.4925, 0.3634], ["H", "2i", 0.3796, 0.9323, 0.7433], ["H", "2i", 0.4437, 0.2566, 0.6317], ["H", "2i", 0.5622, 0.2606, 0.1408], ["H", "2i", 0.4418, 0.7903, 0.5841]], "relaxed_in": "r²SCAN+rVV10", "starting_structure": "a measured one from the Crystallography Open Database"}, "ground_state": {"method": "r²SCAN+rVV10", "program": "our DFT code", "energy_above_hull_meV_per_atom": 253, "magnetic_order": "none"}, "notes_on_the_results": {"notes": ["The remaining notes are on the crystal's structure and ground state.", "The crystal's relaxation moved far from the starting structure.", "Its volume ends 8% smaller and its cell's c ends 17% shorter than in the measured structure from which it began. The calculation leaves out thermal and zero-point expansion."]}, "run_times": {"this_property": ["Our DFT code, r²SCAN+rVV10 single point with density of states (76 atoms, 48 k-points, 336-point k-mesh for the density of states): 3.5 min on 16 vCPUs (AMD EPYC)."]}}